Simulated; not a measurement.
{"formula": "Lu2(CN2)3", "space_group": "R-3c", "property": "core-level binding energy in X-ray photoemission", "of": {"line": "C 1s"}, "method": {"name": "HSE06 without the valence electrons' spin–orbit coupling, with a core electron taken out of one atom in a supercell of 88 atoms, and the valence electrons relaxed (ΔSCF)", "program": "dft", "known_error": "In our tests without moments, this calculation in HSE06 missed 25 measured lines of B to Ti by 0.45 eV on average, mostly on the low side."}, "notes": ["The hole leaves the supercell charged. The DFT code adds 0.53 eV for its periodic images, with the electrons' permittivity of 2.9 to 5.1 that it gives in r²SCAN.", "Counted from the valence band's top, an energy tells as much of that top as of the atom's charge, and a spectrum that is counted from the Fermi level would lie higher.", "The energies are the calculation's own, with no measured line to set their scale. In the supercell, the DFT code's search for a lower state of the electrons was off. Satellites, vibrations and surfaces are left out.", "The remaining notes are on the crystal's structure and ground state.", "The gap in r²SCAN is typically 20 to 30% too narrow, by our tests."], "structure": {"cell": {"a": 6.269, "c": 29.46}, "sites": [["Lu", "12c", 0, 0, 0.1641], ["C", "18e", 0.2965, 0, 0.25], ["N", "36f", 0.0042, 0.4099, 0.9559]], "relaxed_in": "r²SCAN", "starting_structure": "a measured one from the Crystallography Open Database"}, "values": {"binding_energy_from_the_valence_band_top_eV": 284.44, "counted_from": "the valence band's top"}, "ground_state": {"method": "r²SCAN", "program": "dft", "energy_above_hull_meV_per_atom": 0, "magnetic_order": "none"}, "notes_on_the_results": {"notes": ["The same calculation in plain r²SCAN gives 285.22 eV. Part of that difference is the core's own, and alike in all of the element's crystals."]}, "run_times": {"this_property": ["HSE06 single point (22 atoms, 16 k-points): 15 s on 16 vCPUs (Intel Xeon).", "r²SCAN DFPT permittivity and Born charges with their ground state (22 atoms, 32 k-points, further k-points of its own for the field's response): 23 s on 16 vCPUs (AMD EPYC).", "pydefect, image-charge correction: 2 s on 4 vCPUs (Intel Xeon).", "HSE06 ΔSCF core-level binding energy from a ground state and a spin-polarised core-hole run (88 atoms, 4 k-points): 39 min on 32 vCPUs (Intel Xeon).", "r²SCAN single point (22 atoms, 16 k-points): 7 s on 4 vCPUs (Intel Xeon).", "r²SCAN ΔSCF core-level binding energy from a ground state and a spin-polarised core-hole run (88 atoms, 4 k-points): 3.4 min on 16 vCPUs (Intel Xeon).", "Together these used 22 vCPU-hours."]}}